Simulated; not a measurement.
{"material": "amorphous Al₃O₃N", "defect": "Eu in place of Al", "method": "These results are calculated by density functional theory, in the hybrid HSE06 unless a key names another functional. The film is modelled by 6 periodic cells, with no surface, which were chosen from 12 for a low energy and a wide gap. First the learned potential PET-MAD-S 1.6 quenched them from the melt at about 60 K/ps, with springs to keep hot anions from pairing. r²SCAN then aged each by keeping whichever of over 100 local disturbances lowered it, and r²SCAN+rVV10 relaxed it to zero stress. Plain r²SCAN then relaxed its atoms once more. Each site is a random Al atom of a cell. The film only relaxes about the defect, and isn't melted or annealed with it, so an impurity that was there during growth may be bonded otherwise. Our plane-wave PAW DFT code relaxed each charge at fixed volume and spin, first in r²SCAN (500 eV) from distorted starts and from the neighbouring charges' structures, and then in HSE06 (450 eV) from the best of those, at the k-point (¼, ¼, ¼), with Γ too for the band edges. Spin–orbit coupling and zero-point motion are left out. Charged cells have Kumagai and Oba's correction, and vertical levels that of Gake et al., both in our own code, with the film's dielectric constants from perturbation theory in r²SCAN, at Γ in one to three of its cells.", "known_error": "In our tests, mostly on vacancies, H and main-group guests in oxides and nitrides, a site's thermodynamic level in HSE06 moved by 0.05 eV in VASP at the same structures (root mean square), by 0.2 in a cell four times as large, and by 0.2 with 60% more starts, which moved a mean of six sites by 0.1. Most hardly moved, and a few by 1 eV or more. Those starts moved HSE06's vertical levels by 0.4 eV, and formation energies in both HSE06 and r²SCAN by 0.2, apart from two sites in Si₃N₄. Where we compared them, HSE06's gaps of such cells lay from about 1.5 eV under measured ones (SiO₂ and AlN) to about 1 over (Nb₂O₅), so whether a level near an edge is in a real film's gap isn't settled.", "check_against_measurements": "We found no measured level of an identified defect in an amorphous nitride. In HSE06, eleven vertical levels in amorphous oxides were 0.9 eV from measured absorption, photoemission and detrapping energies (root mean square), which misses our bar of 0.6, though an absorption also has the attraction that these leave out. The error in a change was 1.2 eV, against 2.1 for predicting none. HSE06's thermodynamic levels in two silicate glasses failed against redox potentials in melts: under 80% of pairs were in order, and changes were worse than predicting none. A melt compensates each charge and these cells don't, and the errors follow the defect's charge, by about 1 eV for each unit.", "warnings": ["Where a relaxed state has an unpaired hole on the film's anions, its spin was only tried parallel to the 4f shell's."], "definitions": "A level is the Fermi level at which two relaxed charges are equal in energy, whatever barrier lies between them. A vertical level keeps the atoms of its first charge, and has no attraction between electron and hole. Each method's edges are its own highest filled and lowest empty levels of the same cell with nothing added. They can be tail states, and they and the film's own traps can lie on the miscoordinated atoms that a fast quench leaves. U is the level at which a charge gains an electron less that at which it loses one. It is given only at sites where every carrier is on or beside the defect, and the spin on the Eu changes in both steps with no bond between anions made or broken, so its mean needn't be the difference of the mean levels. A carrier counts as spread if under about half of it lies in a sphere of 15 atoms' volume. So small a cell can't hold a shallow, hydrogen-like state. A state with no unpaired electron is spin-restricted. Each method has its own state of each charge, which is the lowest that it found, except that one with a spread carrier has to be 0.7 eV lower to count, and one with a carrier trapped elsewhere 0.5 eV. Charges that weren't tried can be lower, as the film itself can trap further carriers. A bond is any contact within 0.45 Å of the covalent radii's sum that no third atom bridges at over 80°. Formation energies have the Fermi level at the method's own valence edge, and exchange atoms with distorted bcc Eu and fcc Al. They leave out what the glass itself gained, where undoing the defect shows a gain. If the Eu held all the change, its formal valence would be the charge plus 3. An atom's spin or share is that in its Voronoi cell.", "charges_tried": ["+1", "0", "−1"], "site": "6 of 6", "place_angstrom": [8.94, 5.71, 9.36], "bonds_of_the_Al_that_was_there_in_r2scan": "O at 1.71, O at 1.74, O at 1.80, N at 1.91 Å", "the_host_cells_atoms_by_number_of_bonds_in_r2scan": {"Al": {"4": 30, "5": 16, "6": 2}, "N": {"3": 3, "4": 13}, "O": {"3": 41, "4": 7}}, "structure_before_relaxing_made_from_the_r2scan_host": {"lattice_angstrom": [[10.571, -0.073, -0.04], [-0.075, 10.86, 0.079], [-0.041, 0.079, 10.579]], "positions_angstrom": {"Al1": [2.01, 1.91, 4.9], "Al2": [0.2, 10.23, 4.51], "Al3": [6.07, 4.54, 8.64], "Al4": [5.34, 1.67, 9.8], "Al5": [-0.13, 4.74, 6.77], "Al6": [8.74, 5.24, 4.25], "Al7": [7.99, 3.13, 10.71], "Al8": [10.03, 6.71, 1.65], "Al9": [9.63, 2.26, 4.95], "Al10": [1.57, 8.31, 3.0], "Al11": [0.08, 1.65, 10.36], "Al12": [0.91, 4.6, 4.06], "Al13": [5.03, 9.9, 1.09], "Al14": [8.02, 10.0, 6.24], "Al15": [2.28, 0.01, 1.42], "Al16": [7.71, 8.81, 0.85], "Al17": [6.19, 1.69, 6.81], "Al18": [2.73, 2.69, -0.15], "Al19": [0.58, 1.85, 7.75], "Al20": [6.01, 4.5, 5.49], "Al21": [3.66, 4.23, 3.68], "Al22": [4.29, 7.11, 2.81], "Al23": [0.39, 4.37, 10.06], "Al24": [3.97, 7.96, 8.19], "Al25": [6.89, 2.9, 3.47], "Al26": [0.96, 7.15, 8.51], "Al27": [0.68, 9.63, 7.32], "Al28": [5.46, 6.88, 0.22], "Al29": [6.91, 6.31, 2.73], "Al30": [8.07, 0.53, 8.9], "Al31": [3.58, 2.64, 7.57], "Al32": [5.37, 4.1, 1.15], "Al33": [3.34, 5.34, 9.46], "Al34": [7.77, 6.62, 6.83], "Al35": [6.03, 8.68, 5.1], "Al36": [4.52, 1.37, 3.05], "Al37": [3.59, 10.78, 6.03], "Al38": [0.26, 7.02, 5.55], "Al39": [7.05, 8.45, 8.53], "Al40": [7.52, 11.0, 3.33], "Al41": [3.05, -0.09, 9.0], "Al42": [10.13, 9.89, 1.95], "Al43": [3.09, 5.43, 6.42], "Al44": [9.74, 9.33, 10.04], "Al45": [2.92, 8.38, 5.62], "Al46": [2.58, 8.2, 10.83], "Al47": [1.9, 5.64, 1.59], "N48": [0.14, 8.69, 8.81], "N49": [0.01, 5.43, 8.49], "N50": [9.47, 8.42, 1.13], "N51": [4.31, 8.11, 1.16], "N52": [7.45, 0.49, 7.2], "N53": [2.71, 7.12, 9.28], "N54": [7.9, 9.62, 9.66], "N55": [7.01, 4.77, 4.01], "N56": [1.32, 5.42, 5.65], "N57": [7.09, 8.33, 6.63], "N58": [5.13, 5.26, 10.09], "N59": [9.25, 6.0, 5.9], "N60": [1.43, 7.4, 1.42], "N61": [3.48, 4.44, 7.88], "N62": [2.2, 4.49, 0.18], "N63": [1.21, 10.09, 2.79], "O64": [1.08, 2.79, 9.23], "O65": [9.74, 1.16, 8.77], "O66": [9.87, 5.59, 0.27], "O67": [1.92, 9.99, 5.71], "O68": [6.73, 9.95, 1.81], "O69": [4.72, 3.17, 2.85], "O70": [8.3, 1.82, 3.95], "O71": [3.13, 5.62, 2.83], "O72": [9.85, 9.91, 6.1], "O73": [6.52, 5.28, 7.01], "O74": [3.47, 1.07, 4.45], "O75": [7.2, 1.65, 10.07], "O76": [4.47, 1.2, 6.82], "O77": [6.24, 2.77, 5.45], "O78": [7.74, 4.36, 9.42], "O79": [10.08, 2.88, 6.63], "O80": [7.02, 7.21, 0.99], "O81": [1.45, 0.26, 8.03], "O82": [3.75, 7.12, 6.61], "O83": [4.87, 10.8, 10.08], "O84": [4.46, 9.4, 5.41], "O85": [5.84, 7.48, 3.78], "O86": [4.27, 4.78, 5.21], "O87": [4.53, 2.68, 0.38], "O88": [7.04, 3.47, 1.54], "O89": [7.08, 10.03, 4.72], "O90": [3.51, 9.62, 7.82], "O91": [3.01, 7.87, 3.92], "O92": [5.48, 7.89, 9.13], "O93": [0.49, 5.39, 2.6], "O94": [2.13, 3.34, 3.87], "O95": [10.22, -0.06, 0.38], "O96": [9.8, 2.95, 0.26], "O97": [0.29, 8.17, 4.24], "O98": [2.08, 2.31, 6.61], "O99": [2.36, 9.97, 10.57], "O100": [8.01, 6.91, 8.58], "O101": [8.71, 6.39, 2.9], "O102": [9.22, 10.39, 3.33], "O103": [3.4, 1.7, 9.1], "O104": [0.41, 1.23, 4.7], "O105": [5.68, 2.77, 8.27], "O106": [5.38, 5.71, 2.01], "O107": [9.87, 3.87, 4.27], "O108": [1.27, 7.86, 6.74], "O109": [6.21, 1.24, 3.05], "O110": [3.98, 0.13, 1.93], "O111": [1.74, 1.57, 0.8], "Eu112": [8.94, 5.71, 9.36]}}, "gap_in_hse06_ev": 3.96, "gap_in_r2scan_ev": 3.12, "levels": [{"charges": "+1/0", "above_valence_edge_in_hse06_ev": 0.55, "below_conduction_edge_in_hse06_ev": 3.41, "above_valence_edge_in_r2scan_ev": -0.08, "notes_on_hse06": ["Here a carrier lies mainly on the film's atoms beyond the defect's first neighbours at charge +1, in a trap that the film has anyway or that the defect made."]}, {"charges": "0/−1", "above_valence_edge_in_hse06_ev": 2.07, "below_conduction_edge_in_hse06_ev": 1.89, "above_valence_edge_in_r2scan_ev": 1.44}], "vertical_levels": [{"from_charge": "0", "to_charge": "−1", "above_valence_edge_in_hse06_ev": 3.18, "below_conduction_edge_in_hse06_ev": 0.79}, {"from_charge": "−1", "to_charge": "0", "above_valence_edge_in_hse06_ev": 1.0, "below_conduction_edge_in_hse06_ev": 2.96}], "states_in_hse06": [{"charge": "+1", "unpaired_electrons": 7, "carriers": "some trapped elsewhere in the film", "lowest_of_the_charges_tried_at_fermi_levels": "below 0.55 eV", "formation_energy_in_r2scan_ev": 1.74, "correction_included_in_hse06_ev": 0.46, "bonds_of_the_added_Eu": "O at 2.14, O at 2.19, O at 2.33, O at 2.33, O at 2.72, O at 2.83, N at 2.99, O at 3.04, N at 3.12 Å", "atoms_with_most_spin": [{"atom": "Eu112", "spin": 6.02}, {"atom": "N48", "spin": 0.86, "from_the_added_atom_angstrom": 4.0, "bonds": "Al at 1.81, Al at 1.88, Al at 1.96 Å"}], "unpaired_electrons_tried_in_either_method": [7], "starts": {"HSE06": 4, "r²SCAN": 17}, "largest_force_ev_per_angstrom": 0.019, "relaxed_positions_of_atoms_that_moved_over_0.15_angstrom": {"Al3": [5.81, 4.52, 8.56], "Al6": [8.97, 5.23, 4.11], "Al7": [7.83, 3.06, 10.53], "Al8": [10.1, 6.87, 2.0], "Al9": [9.82, 2.32, 4.95], "Al12": [1.12, 4.69, 4.08], "Al21": [3.66, 4.32, 3.54], "Al22": [4.38, 7.31, 2.82], "Al25": [6.97, 2.78, 3.96], "Al28": [5.33, 7.06, 0.03], "Al29": [6.74, 6.03, 2.92], "Al34": [7.87, 6.55, 6.92], "Al38": [0.27, 6.94, 5.35], "Al47": [1.66, 5.65, 1.32], "N55": [7.14, 4.65, 4.11], "N56": [1.4, 5.39, 5.79], "N58": [5.07, 5.39, 10.15], "N61": [3.76, 4.45, 7.87], "O66": [10.46, 5.43, 0.85], "O69": [4.63, 3.17, 2.72], "O70": [8.34, 1.73, 4.28], "O71": [2.39, 5.29, 2.86], "O75": [7.11, 1.53, 10.09], "O77": [6.13, 2.79, 5.58], "O78": [7.48, 4.21, 9.24], "O80": [6.88, 7.24, 0.82], "O86": [4.31, 4.92, 5.08], "O88": [7.05, 3.88, 1.24], "O92": [5.44, 8.0, 9.03], "O93": [0.09, 6.14, 3.61], "O94": [2.26, 3.3, 4.08], "O96": [9.65, 3.02, 0.11], "O97": [0.34, 8.42, 4.32], "O101": [8.46, 6.23, 2.62], "O106": [5.02, 5.64, 2.34], "O107": [10.07, 3.78, 4.03], "Eu112": [8.35, 5.85, 10.4]}}, {"charge": "0", "unpaired_electrons": 6, "carriers": "on or beside the defect", "lowest_of_the_charges_tried_at_fermi_levels": "above 0.55 eV and below 2.07 eV", "formation_energy_in_r2scan_ev": 1.66, "bonds_of_the_added_Eu": "O at 2.12, O at 2.20, O at 2.34, O at 2.35, O at 2.74, O at 2.85, N at 2.96, O at 3.05, N at 3.10 Å", "atoms_with_most_spin": [{"atom": "Eu112", "spin": 6.03}], "unpaired_electrons_tried_in_either_method": [6], "starts": {"HSE06": 2, "r²SCAN": 12}, "largest_force_ev_per_angstrom": 0.034, "relaxed_positions_of_atoms_that_moved_over_0.15_angstrom": {"Al1": [2.14, 1.9, 4.98], "Al3": [5.82, 4.52, 8.56], "Al6": [8.98, 5.24, 4.11], "Al7": [7.85, 3.06, 10.53], "Al8": [10.11, 6.88, 2.0], "Al9": [9.83, 2.32, 4.94], "Al12": [1.12, 4.7, 4.08], "Al21": [3.67, 4.33, 3.53], "Al22": [4.38, 7.32, 2.82], "Al25": [6.99, 2.78, 3.96], "Al28": [5.32, 7.07, 0.03], "Al29": [6.74, 6.04, 2.91], "Al38": [0.28, 6.95, 5.35], "Al47": [1.68, 5.66, 1.31], "N55": [7.14, 4.65, 4.11], "N56": [1.4, 5.38, 5.79], "N61": [3.77, 4.45, 7.87], "O66": [10.48, 5.43, 0.86], "O69": [4.64, 3.17, 2.72], "O70": [8.35, 1.73, 4.29], "O71": [2.4, 5.3, 2.85], "O77": [6.14, 2.79, 5.57], "O78": [7.5, 4.21, 9.24], "O80": [6.87, 7.23, 0.84], "O86": [4.31, 4.91, 5.08], "O88": [7.07, 3.87, 1.24], "O92": [5.43, 8.01, 9.03], "O93": [0.09, 6.14, 3.61], "O94": [2.27, 3.31, 4.05], "O96": [9.67, 3.02, 0.12], "O97": [0.33, 8.42, 4.3], "O101": [8.47, 6.24, 2.63], "O106": [5.02, 5.63, 2.35], "O107": [10.08, 3.78, 4.02], "O109": [6.31, 1.36, 3.09], "Eu112": [8.38, 5.86, 10.39]}}, {"charge": "−1", "unpaired_electrons": 7, "carriers": "on or beside the defect", "lowest_of_the_charges_tried_at_fermi_levels": "above 2.07 eV", "formation_energy_in_r2scan_ev": 3.1, "correction_included_in_hse06_ev": -0.11, "bonds_of_the_added_Eu": "O at 2.20, O at 2.29, O at 2.40, O at 2.50, O at 2.85, N at 3.01, O at 3.06, N at 3.08 Å", "atoms_with_most_spin": [{"atom": "Eu112", "spin": 6.91}], "unpaired_electrons_tried_in_either_method": [7], "starts": {"HSE06": 1, "r²SCAN": 10}, "largest_force_ev_per_angstrom": 0.006, "relaxed_positions_of_atoms_that_moved_over_0.15_angstrom": {"Al3": [5.84, 4.48, 8.59], "Al6": [8.98, 5.27, 4.11], "Al7": [7.84, 2.98, 10.64], "Al8": [10.14, 6.85, 1.98], "Al9": [9.76, 2.35, 4.88], "Al12": [1.14, 4.73, 4.08], "Al21": [3.7, 4.34, 3.56], "Al22": [4.34, 7.31, 2.83], "Al28": [5.33, 7.04, 0.08], "Al29": [6.76, 6.18, 2.86], "Al38": [0.29, 6.95, 5.37], "Al47": [1.74, 5.65, 1.34], "N49": [0.16, 5.45, 8.58], "N56": [1.43, 5.38, 5.8], "N58": [5.09, 5.35, 10.21], "N61": [3.78, 4.44, 7.9], "O66": [10.58, 5.35, 0.93], "O71": [2.45, 5.35, 2.89], "O75": [7.13, 1.47, 10.11], "O78": [7.38, 4.09, 9.4], "O80": [6.81, 7.23, 1.02], "O86": [4.33, 4.88, 5.12], "O93": [0.14, 6.18, 3.62], "O94": [2.26, 3.32, 4.03], "O96": [9.66, 2.97, 0.17], "O97": [0.32, 8.44, 4.34], "O101": [8.52, 6.27, 2.65], "O105": [5.6, 2.63, 8.23], "O106": [5.01, 5.63, 2.38], "O107": [10.09, 3.83, 4.02], "Eu112": [8.44, 5.85, 10.43]}}]}